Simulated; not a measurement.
{"formula": "CaFeV(P2O7)2", "space_group": "P1", "property": "magnetic ordering temperature, exchange couplings and magnons", "method": {"name": "r²SCAN+U (U = 2.5 eV on Fe and 1 eV on V) fit to collinear orders' energies, with a classical Monte Carlo", "program": "The DFT code and UppASD 6.0.2", "known_error": "On oxides and fluorides with a U it was mostly too low, and came within a quarter of the measured ordering temperature for 7 of 9 in our first test but only 1 of 11 in a second, where it gave 0.1 to 2 times the measured one, and it was far too high for a ferromagnetic iodide."}, "notes": ["These values belong to the calculated collinear order, which may well not be the real one, and another order would have others.", "The couplings are from the energies of collinear orders, with the relaxed crystal held. 27 runs were made, in cells of up to 42 atoms. The k-meshes have 20 to 45 points.", "The model leaves out anisotropy, which can hold a collinear order against a small gain.", "The Curie–Weiss temperature is much rougher than an ordering temperature, and can have the wrong sign where couplings compete.", "A coupling's neighbours are the number of such pairs that an atom of its first site has, on average.", "With a U the couplings and magnons may still be too strong. Classical spins order too low, which can hide that in the temperature.", "The remaining notes are on the crystal's structure and ground state.", "In our tests on oxides, the gap in r²SCAN with a U missed measured ones by 0.5 eV on average, and was about as often too wide as too narrow.", "r²SCAN+U can choose the wrong magnetic order, or give one to a crystal that really has none."], "caution": "Some of these results are doubtful; see the notes after them.", "structure": {"cell": {"a": 4.835, "b": 7.156, "c": 7.981, "alpha": 89.87, "beta": 89.5, "gamma": 72.67}, "sites": [["Ca", "1a", -0.0031, -0.0028, 0.0043], ["Fe", "1a", 0.5705, 0.4806, 0.0793], ["V", "1a", 0.0146, 0.0104, 0.5669], ["P", "1a", 0.0145, 0.6218, 0.836], ["P", "1a", 0.1871, 0.2522, 0.2711], ["P", "1a", 0.4065, 0.2356, 0.763], ["P", "1a", 0.5747, 0.8566, 0.3352], ["O", "1a", 0.0691, 0.2383, 0.4427], ["O", "1a", 0.1821, 0.6465, 0.9945], ["O", "1a", 0.1963, 0.1112, 0.7712], ["O", "1a", 0.2243, 0.4569, 0.7224], ["O", "1a", 0.3692, 0.0272, 0.2138], ["O", "1a", 0.3845, 0.3785, 0.2614], ["O", "1a", 0.4031, 0.8477, 0.4924], ["O", "1a", 0.5446, 0.235, 0.9353], ["O", "1a", 0.6256, 0.1777, 0.6243], ["O", "1a", 0.638, 0.681, 0.2215], ["O", "1a", 0.7466, 0.5644, 0.8777], ["O", "1a", 0.8468, 0.9179, 0.3616], ["O", "1a", 0.9602, 0.2911, 0.1321], ["O", "1a", 0.9462, 0.8155, 0.7438]], "relaxed_in": "r²SCAN+U (U = 2.5 eV on Fe and 1 eV on V)", "starting_structure": "a calculated one from the Materials Project"}, "values": {"curie_temperature_K": null, "mean_field_temperature_K": null, "curie_weiss_temperature_K": -15, "model_keeps_the_order": false, "magnon_bandwidth_meV": null, "mean_spins_with_what_they_induce_μB": {"Fe": 5.0, "V": 2.0}, "chief_couplings": [{"pair": "Fe–Fe", "distance_Å": 4.84, "neighbours": 2, "spins": "parallel", "J_meV": -0.75}, {"pair": "Fe–Fe", "distance_Å": 7.16, "neighbours": 2, "spins": "parallel", "J_meV": -0.02}, {"pair": "Fe–Fe", "distance_Å": 7.35, "neighbours": 2, "spins": "parallel", "J_meV": -0.12}, {"pair": "V–V", "distance_Å": 4.84, "neighbours": 2, "spins": "parallel", "J_meV": -0.09}, {"pair": "Fe–V", "distance_Å": 5.18, "neighbours": 1, "spins": "opposed", "J_meV": -0.68}, {"pair": "Fe–V", "distance_Å": 5.32, "neighbours": 1, "spins": "opposed", "J_meV": -0.8}, {"pair": "Fe–V", "distance_Å": 5.53, "neighbours": 1, "spins": "opposed", "J_meV": -0.12}, {"pair": "Fe–V", "distance_Å": 5.69, "neighbours": 1, "spins": "opposed", "J_meV": -0.74}, {"pair": "Fe–V", "distance_Å": 6.23, "neighbours": 1, "spins": "opposed", "J_meV": -0.28}, {"pair": "Fe–V", "distance_Å": 6.26, "neighbours": 1, "spins": "opposed", "J_meV": -0.1}, {"pair": "Fe–V", "distance_Å": 6.35, "neighbours": 1, "spins": "opposed", "J_meV": -0.76}, {"pair": "Fe–V", "distance_Å": 6.4, "neighbours": 1, "spins": "opposed", "J_meV": 0.03}]}, "ground_state": {"method": "r²SCAN+U", "program": "dft", "energy_above_hull_meV_per_atom": 19, "magnetic_order": "ferrimagnetic", "kind_of_order_is_decided_in_this_method": false}, "notes_on_the_results": {"notes": ["They are fitted to E = −Σ J e·e over pairs of unit vectors, so a positive J favours parallel spins. There are 16 couplings, out to 8.0 Å, which take in those of longer bonds. Of the couplings, 4 are too small to tell from none, and taken as none. The fit has no separate term for 2 bonds within that reach, the shortest at 7.85 Å, so their couplings are either missing or taken in by others. The fit misses the energies by 0.01 meV per spin, where those energies span 3.5 meV per spin.", "All of one atom's couplings add up to: Fe +1.67, V +3.29 meV. In such a sum each counts as positive where it favours this order. In the model, parallel spins lie 3.5 meV per spin above this order, with the structure held.", "Cooled in UppASD, the model ends in a spiral or canted state, 0.10 meV per spin below this order. That gain is 7.2% of the cooled state's energy. In that state the Fe–Fe pairs at 4.84 Å that are parallel in this order have a mean cosine of −0.17, and the Fe–V pairs at 5.69 Å that are opposed in this order have a mean cosine of −0.53.", "In a classical Monte Carlo (UppASD) the cooled state orders at 4.8 K, against 10 K in mean field. Since that state isn't the collinear order that was calculated, neither of its temperatures is given as a value. In a ferrimagnet the Curie–Weiss temperature describes only the susceptibility far above the transition, and says little about the transition itself.", "With the same couplings, quantum spins that all had one S would have mean-field and Curie–Weiss temperatures (S + 1)/S times as large as these classical ones. But the model's moments differ in size, and if the real spins do too, no such factor holds.", "The remaining notes are on the crystal's structure and ground state.", "The magnetic order is undecided, since the lowest states are too close to rank with confidence."]}, "run_times": {"this_property": ["r²SCAN+U single point, 27 runs (spin-polarised): from 15 s (21 atoms, 45 k-points) to 95 s (42 atoms, 24 k-points) on 16 vCPUs, summing to 16 min.", "UppASD, classical Heisenberg Monte Carlo temperature scan with the model's ground state (2 spins and 12 couplings per cell, supercells of some thousands of spins): 56 s on 16 vCPUs (AMD EPYC).", "Together these used 4.5 vCPU-hours."]}}